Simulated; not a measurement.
{"formula": "Rb2TiI4Cl2", "space_group": "C2/m", "property": "electric field gradients and quadrupole couplings", "method": {"name": "r²SCAN+rVV10", "program": "dft", "known_error": "In our tests on 74 crystals, 83 quadrupole couplings of various elements lay typically 10% from the measured ones, and within 25% four times in five, though small ones can be far off."}, "notes": ["The gradients are for atoms at rest. Vzz is the tensor's principal value of largest size. A coupling is the size of eQVzz/h, for the isotope's tabulated quadrupole moment Q (Stone, IAEA, INDC(NDS)-0833, 2021).", "Spin–orbit coupling is left out, which can move the gradients at and beside I. In our tests it moved some heavy elements' by next to nothing, and Bi's in Bi₂Se₃ by over half.", "The remaining notes are on the crystal's structure and ground state.", "The gap of a halide in r²SCAN+rVV10 is typically 25 to 35% too narrow, by our tests."], "values": {"sites": {"Rb": {"Vzz_1e21_V_per_m2": -0.79, "asymmetry": 0.71, "isotope": "87Rb", "quadrupole_coupling_size_MHz": 2.57, "highest_NQR_line_MHz": 1.39}, "Ti": {"Vzz_1e21_V_per_m2": -5.1, "asymmetry": 0.11, "isotope": "49Ti", "quadrupole_coupling_size_MHz": 30.4, "highest_NQR_line_MHz": 6.51}, "I": {"Vzz_1e21_V_per_m2": 31.7, "asymmetry": 0.3, "isotope": "127I", "quadrupole_coupling_size_MHz": 527, "highest_NQR_line_MHz": 155}, "Cl": {"Vzz_1e21_V_per_m2": 7.45, "asymmetry": 0.24, "Vzz_axis": "towards a neighbouring Ti", "isotope": "35Cl", "quadrupole_coupling_size_MHz": 14.7, "highest_NQR_line_MHz": 7.43}}}, "structure": {"cell": {"a": 12.638, "b": 7.92, "c": 6.361, "beta": 98.15}, "sites": [["Rb", "4i", 0.3425, 0, 0.7012], ["Ti", "2a", 0, 0, 0], ["I", "8j", 0.1019, 0.2482, 0.7942], ["Cl", "4i", 0.1412, 0, 0.2736]], "relaxed_in": "r²SCAN+rVV10", "starting_structure": "a calculated one from the Alexandria database"}, "ground_state": {"method": "r²SCAN+rVV10", "program": "dft", "energy_above_hull_meV_per_atom": 26, "magnetic_order": "none"}, "notes_on_the_results": {"notes": ["By Löwdin's projections, Cl's p orbital along the axis of Vzz holds 1.74 electrons, and the two across it 1.87 each on average. These counts move charge from anions to cations, so they compare only between sites with like neighbours, and to about 0.03 electron. In our tests an imbalance of under 0.2 electron followed the gradient poorly."]}, "run_times": {"this_property": ["r²SCAN+rVV10 single point with electric field gradients (9 atoms, 126 k-points): 30 s on 4 vCPUs (Intel Xeon).", "r²SCAN+rVV10 single point (9 atoms, 126 k-points): 40 s on 4 vCPUs (Intel Xeon).", "Together these used 4.7 vCPU-minutes."]}}